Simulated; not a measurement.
{"formula": "ScVO4", "space_group": "P2/c", "property": "lattice thermal conductivity", "of": {"temperature_K": 300}, "method": {"name": "the phonons' Boltzmann equation with three-phonon, four-phonon and isotope scattering, and wave-like tunnelling between branches, on forces from r²SCAN", "program": "The DFT code, phono3py 4.13 and FourPhonon 1.3, with our own scripts for the force constants", "known_error": "In our test of r²SCAN near 300 K on 7 crystals with such strongly damped phonons, it was typically a factor of 1.4 from the measured value, and mostly too low."}, "notes": ["The crystal is taken as perfectly ordered, and any mixing of its elements on one kind of site, as in a solid solution, would usually lower the conductivity, and greatly if their masses differ widely.", "The conductivity is a mean over directions, for the perfect lattice as it is at 0 K, whether or not that survives to this temperature.", "The force constants were fitted to the forces in 118 randomly displaced supercells, with Born charges found by perturbation theory with r²SCAN.", "The strongest bonds set the cubic forces' share, which says little of a loosely held atom.", "The carriers' medians are weighted by the heat that each mode carries, and that of the free path needn't be the product of the other two. These medians follow whichever modes still carry the heat, so more scattering can raise them.", "The carriers' speed along a direction is only its part that way, and the figures that name no direction are of the mean.", "Branches are counted from the lowest at each wavevector.", "The phonons' mesh has 729 wavevectors, and a listed mode's share of the heat is that of all its equivalent wavevectors together. The modes nearest Γ also stand for the longer waves that the mesh misses, so their shares, and those of the lowest frequencies, depend on the mesh.", "Tunnelling between branches is in the conductivity, and is left out of the shares of the heat and of the medians.", "An element's sites are numbered in the order in which the structure lists them.", "Wavevectors q are in the reciprocal axes of the conventional cell.", "The remaining notes are on the crystal's structure and ground state.", "In our tests on thirteen oxides of pentavalent V, the gap in r²SCAN was from 13% narrower than the measured one to 30% wider, and more often wider."], "caution": "Some of these results are doubtful; see the notes after them.", "values": {"conductivity_W_per_m_K": 3.2, "conductivity_by_axis_W_per_m_K": {"a": 3.5, "b": 2.0, "c": 4.0}, "principal_conductivities_W_per_m_K": [2.0, 3.5, 4.2], "isotopically_pure_conductivity_W_per_m_K": 3.2, "conductivity_in_100_nm_grains_W_per_m_K": 3.0, "conductivity_by_axis_within_one_100_nm_grain_W_per_m_K": {"a": 3.2, "b": 1.9, "c": 3.8}, "frequency_below_which_heat_is_carried_in_100_nm_grains_cm-1": {"50%": 146, "90%": 507}, "percent_of_heat_by_the_lowest_three_branches_in_100_nm_grains": 48, "lattice_thermal_diffusivity_mm2_per_s": 1.1, "isochoric_heat_capacity_MJ_per_m3_K": 2.96, "heat_carriers": {"median_free_path_nm": 2.6, "median_speed_km_per_s": 3.7, "median_lifetime_ps": 0.73, "percent_of_heat_capacity_that_carries_half_the_heat": 3.6}, "heat_carriers_along_the_best_direction": {"median_speed_km_per_s": 3.0, "median_lifetime_ps": 0.72, "percent_of_heat_capacity_that_carries_half_the_heat": 2.3}, "heat_carriers_along_the_worst_direction": {"median_speed_km_per_s": 2.1, "median_lifetime_ps": 0.75, "percent_of_heat_capacity_that_carries_half_the_heat": 1.8}, "frequency_below_which_heat_is_carried_cm-1": {"50%": 133, "90%": 483}, "percent_of_heat_by_frequency_cm-1": {"0 to 100": 40, "100 to 200": 29, "200 to 300": 11, "300 to 400": 7, "400 to 500": 4, "500 to 600": 3, "600 to 700": 3, "over 700": 4}, "percent_of_heat_by_branch": {"1": 12, "2": 24, "3": 17, "4": 5, "5": 4, "6": 3, "7 to 36": 35}, "modes_that_carry_the_most_heat": [{"branch": 3, "at": "q = (1/9, 0, 0)", "equivalent_wavevectors": 2, "frequency_cm-1": 72, "speed_km_per_s": 9.0, "lifetime_ps": 8.8, "percent_of_heat": 5.2}, {"branch": 2, "at": "q = (1/9, 1/9, 1/9)", "equivalent_wavevectors": 4, "frequency_cm-1": 64, "speed_km_per_s": 4.8, "lifetime_ps": 7.4, "percent_of_heat": 1.8}, {"branch": 3, "at": "q = (1/9, 1/9, 0)", "equivalent_wavevectors": 4, "frequency_cm-1": 75, "speed_km_per_s": 7.8, "lifetime_ps": 2.2, "percent_of_heat": 1.6}, {"branch": 2, "at": "q = (1/9, 1/9, 0)", "equivalent_wavevectors": 4, "frequency_cm-1": 48, "speed_km_per_s": 4.6, "lifetime_ps": 6.0, "percent_of_heat": 1.6}, {"branch": 2, "at": "q = (1/9, 0, 1/9)", "equivalent_wavevectors": 2, "frequency_cm-1": 56, "speed_km_per_s": 4.9, "lifetime_ps": 11, "percent_of_heat": 1.5}, {"branch": 2, "at": "q = (0, 1/9, 1/9)", "equivalent_wavevectors": 4, "frequency_cm-1": 44, "speed_km_per_s": 4.5, "lifetime_ps": 5.2, "percent_of_heat": 1.3}, {"branch": 3, "at": "q = (0, 1/9, 0)", "equivalent_wavevectors": 2, "frequency_cm-1": 45, "speed_km_per_s": 6.4, "lifetime_ps": 4.4, "percent_of_heat": 1.1}, {"branch": 2, "at": "q = (0, 0, 1/9)", "equivalent_wavevectors": 2, "frequency_cm-1": 33, "speed_km_per_s": 4.4, "lifetime_ps": 8.2, "percent_of_heat": 1.1}], "heat_capacity_weighted_anharmonic_linewidth_percent_of_frequency": 4.8, "cubic_forces_at_classical_thermal_displacements_percent_of_harmonic": 14, "four_phonon_percent_of_heat_carrying_phonons_scattering": 14, "tunnelling_percent_of_conductivity": 23}, "structure": {"cell": {"a": 4.75, "b": 5.249, "c": 4.947, "beta": 96.97}, "sites": [["Sc", "2e", 0, 0.2473, 0.25], ["V", "2f", 0.5, 0.6972, 0.25], ["O", "4g", 0.2512, 0.0971, 0.5981], ["O", "4g", 0.2653, 0.4215, -0.0023]], "relaxed_in": "r²SCAN", "starting_structure": "a calculated one from the Open Quantum Materials Database"}, "ground_state": {"method": "r²SCAN", "program": "dft", "energy_above_hull_meV_per_atom": 57, "magnetic_order": "none"}, "notes_on_the_results": {"notes": ["The direction of the lowest principal value lies along b.", "The conductivity would be 14% higher without four-phonon scattering, and 2% lower in the relaxation-time approximation.", "Our own correction for the longest sound waves, which phono3py's mesh samples poorly, gives 7% of the conductivity.", "The grains' walls are taken to scatter every phonon. The conductivity in grains includes 0.73 W/(m K) of tunnelling, which was calculated again with the walls' scattering added to the modes' widths. The values by axis within one grain include tunnelling.", "Tunnelling isn't calculated again for the mean values without four-phonon scattering and with one isotope of each element, but is held at 0.73 W/(m K).", "By the fitted force constants, the lowest optical mode at Γ is 64 cm⁻¹, with 74% of its kinetic energy on O (56% on O2 and 18% on O1) and 25% on Sc; and the lowest mode of the waves that double the cell, at q = (0, 1/2, 0), is 42 cm⁻¹, with 43% of its kinetic energy on V, 36% on Sc and 22% on O (19% on O1). A mode can be low because its atoms are heavy, so these shares needn't show which atom is held most loosely. But a separate calculation by frozen waves gave 24 cm⁻¹ for the lowest mode of the waves that double the cell. So at least one of the two calculations is off there, and the conductivity may be too.", "At 300 K its phonons are strongly damped. Heat then also shifts their frequencies, which is left out, and can change the value by a third or more.", "A separate calculation of its harmonic spectrum, by frozen waves, found no imaginary mode at its own wavevectors.", "The remaining notes are on the crystal's structure and ground state.", "The crystal lies 57 meV per atom above another structure of this formula, a measured one (COD 4501809) in space group I4_1/amd."]}, "run_times": {"this_property": ["Drawing of randomly displaced supercells: 2 s on 4 vCPUs (AMD EPYC).", "r²SCAN single point, 54 runs: from 6 s (48 atoms, 12 k-points) to 16 s (60 atoms, 16 k-points) on 16 vCPUs (AMD EPYC), summing to 8.5 min.", "r²SCAN single point, 68 runs: from 10 s (36 atoms, 9 k-points) to 21 s (48 atoms, 2×2×2 k-mesh) on 4 vCPUs (AMD EPYC), summing to 17 min.", "r²SCAN DFPT permittivity and Born charges with their ground state (12 atoms, 126 k-points, further k-points of its own for the field's response): 13 s on 16 vCPUs (AMD EPYC).", "phono3py and FourPhonon, phonon Boltzmann transport with three-phonon scattering and randomly sampled four-phonon processes, after a fit of force constants to given forces (12 atoms, 729 three-phonon q-points): 18 min on 16 vCPUs (AMD EPYC).", "Together these used 8.4 vCPU-hours."]}}